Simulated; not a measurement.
{"formula": "RbOs2O6", "space_group": "Fd-3m", "property": "the elastic constants, and the bulk, shear and Young's moduli, in HSE06", "method": {"name": "small strains in HSE06, starting from the crystal as relaxed in HSE06", "program": "dft", "run_in": "HSE06", "in_general": "The crystal is relaxed in HSE06, with D3 dispersion if its ground state is in HSE06+D3 or has layers, chains or molecules, and strained slightly along each independent direction, in its magnetic order. Each cell's atoms are relaxed on a coarse k-mesh, and r²SCAN's change of stress on a fine one corrects for that, except in magnetic, correlated or nearly gapless insulators. The moduli are Hill's means at 0 K. The DFT code relaxes the crystal and each strained cell's atoms, and gives the stresses. Our own scripts combine them and fit the constants.", "caveats": ["Those differ slightly, which adds to the error of any difference between the runs, and can by itself fail a check."]}, "caution": "Some of these results are doubtful; see the notes after them.", "structure": {"origin_choice": 2, "cell": {"a": 10.102}, "sites": [["Rb", "8a", 0.125, 0.125, 0.125], ["Os", "16d", 0.5, 0.5, 0.5], ["O", "48f", 0.4345, 0.125, 0.125]], "relaxed_in": "HSE06", "starting_structure": "a measured one from the Crystallography Open Database"}, "values": {"bulk_modulus_in_HSE06_in_GPa": null, "shear_modulus_in_HSE06_in_GPa": null, "Young's_modulus_in_HSE06_in_GPa": null}, "notes_on_the_results": {"notes": ["There are no reliable elastic constants in HSE06. A strained cell lies 8.8 meV per atom lower than it would if its stress were linear in the strain, so the stresses give no reliable elastic constants. That can happen where a strain lets an open shell's orbitals or spins settle into another state, or where the crystal is near an instability.", "A linear fit to the stresses all the same gives, in GPa, C₁₁ = 230, C₁₂ = 91.4, C₄₄ = 83.2 (atoms relaxed under strains of about 2%, averaged over magnetic domains). Hill's mean of those gives a bulk modulus of 138 GPa and a shear modulus of 77.3 GPa. These numbers may be far off, and don't count as results."], "on_the_method": {"caveats": ["Its ground state is ferrimagnetic by opposed spins, unequal in size or number, on sites that are all alike in the starting structure."]}}, "run_times": {"this_calculation": ["r²SCAN relaxation in a fixed cell for the elastic constants, 10 runs (36 atoms, 384 k-points, spin-polarised): from 21 min (7 steps) to 1.7 h (13 steps) on 16 vCPUs, summing to 8.6 h.", "HSE06 relaxation in a fixed cell for the elastic constants (36 atoms, 8 k-points, spin-polarised, 9 steps): 20 min on 16 vCPUs (AMD EPYC).", "HSE06 relaxation in a fixed cell for the elastic constants, 4 runs (36 atoms, 8 k-points, spin-polarised): from 3.0 min (9 steps) to 6.0 min (10 steps) on 16 vCPUs, summing to 19 min.", "r²SCAN single point for the elastic constants, 14 runs (36 atoms, spin-polarised): from 92 s (8 k-points) to 3.0 min (18 k-points) on 4 vCPUs (Intel Xeon), summing to 29 min.", "r²SCAN single point for the elastic constants, 4 runs (36 atoms, 18 k-points, spin-polarised): 13 to 37 s each on 16 vCPUs, summing to 81 s.", "r²SCAN single point for the elastic constants, 10 runs (36 atoms, 384 k-points, spin-polarised): 3.2 to 23 min each on 16 vCPUs, summing to 94 min.", "HSE06 single point for the elastic constants, 4 runs (36 atoms, 18 k-points, spin-polarised): 70 s to 3.1 min each on 32 vCPUs (AMD EPYC), summing to 7.8 min.", "Together these used 179 vCPU-hours."]}}